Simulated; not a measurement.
{"formula": "MgCdGe2As4", "space_group": "I-4", "property": "surface energy and band edges", "of": {"face": "(1 0 1)", "terminations": ["Cd, with As at 0.79 Å beneath it as cut", "As, with Mg at 0.65 Å beneath it as cut"]}, "method": {"name": "r²SCAN+rVV10 on a slab", "program": "dft"}, "notes": ["The cut breaks 5.3 Cd–As (2.64 Å), 2.7 Ge–As (2.43 Å) and 2.7 Mg–As (2.60 Å) bonds per nm², for the two new faces together.", "The slab's two sides differ, so its energy and stress are their means, and any pair of numbers is in the order of the terminations.", "The slab is bare and stoichiometric. A learned potential (PET-OMat) chose its cut."], "caution": "Some of these results are doubtful; see the notes after them.", "values": {"mean_surface_energy_J_per_m2": null, "ionisation_energy_eV": null, "electron_affinity_eV": null}, "structure": {"cell": {"a": 5.949, "c": 11.142}, "sites": [["Mg", "2a", 0, 0, 0], ["Cd", "2c", 0, 0.5, 0.25], ["Ge", "2b", 0, 0, 0.5], ["Ge", "2d", 0, 0.5, 0.75], ["As", "8g", 0.2232, 0.2532, 0.6232]], "relaxed_in": "r²SCAN+rVV10", "starting_structure": "a calculated one from the Open Quantum Materials Database", "slab": {"atoms": 32, "thickness_A": 21.0, "surface_cell": {"a": 5.95, "b": 6.98, "gamma": 115.2}}}, "ground_state": {"method": "r²SCAN+rVV10", "program": "dft", "energy_above_hull_meV_per_atom": 6, "magnetic_order": "none"}, "notes_on_the_results": {"notes": ["As cut, the slab has an electric field inside, from a polar cut or from charge that passes between its sides, and it wasn't relaxed. Another termination of this face needn't have one. Such a field tilts a slab's levels, and makes its energy depend on its thickness. So its figures are unreliable, and none is given as a value.", "The remaining notes are on the crystal's structure and ground state.", "At its size, the gap in r²SCAN+rVV10 is typically 20 to 40% too narrow, by our tests, and can be under half the real one."], "on_the_method": {"known_error": "None applies, since it gives no value."}}, "run_times": {"this_property": ["The learned potential PET-OMat, first guess at the structure, which DFT may not use (8 atoms): 7 s on 4 vCPUs (Intel Xeon).", "The learned potential PET-OMat, screening and relaxations of candidate slabs, 3 runs (at most 128 atoms): from 66 s (1 face) to 5.9 min (14 faces) on 16 vCPUs (AMD EPYC), summing to 8.1 min.", "r²SCAN+rVV10 single point, 28 runs: from 11 s (16 atoms, 112 k-points) to 5.3 min (64 atoms, 40 k-points, cell with vacuum) on 16 vCPUs, summing to 44 min.", "r²SCAN+rVV10 single point, 6 runs: from 24 s (8 atoms, 200 k-points) to 3.3 min (48 atoms, 15 k-points, cell with vacuum) on 4 vCPUs (Intel Xeon), summing to 7.7 min.", "r²SCAN+rVV10 relaxation in a fixed cell (24 atoms, 16 k-points, cell with vacuum, 6 steps): 3.8 min on 4 vCPUs (Intel Xeon Platinum 8488C).", "r²SCAN+rVV10 relaxation in a fixed cell, 7 runs (cell with vacuum): from 46 s (40 atoms, 16 k-points, 6 steps) to 5.0 min (64 atoms, 12 k-points, 7 steps) on 16 vCPUs, summing to 20 min.", "r²SCAN+rVV10 single point with band energies, 4 runs (cell with vacuum): from 2.0 min (64 atoms, 15 k-points, bands at 17 k-points) to 18 min (64 atoms, 15 k-points, bands at 22 k-points) on 16 vCPUs, summing to 27 min.", "r²SCAN+rVV10 single point with band energies, 2 runs (8 atoms, bands at 1 k-point): 10 s (75 k-points) and 12 s (5×5×5 k-mesh) on 4 vCPUs (Intel Xeon).", "HSE06 single point with band energies (8 atoms, 75 k-points, bands at 2 k-points): 54 s on 16 vCPUs (AMD EPYC).", "HSE06 single point, 4 runs (cell with vacuum): from 90 s (48 atoms, 4 k-points) to 8.8 min (48 atoms, 6 k-points) on 16 vCPUs, summing to 19 min.", "Together these used 33 vCPU-hours.", "These runs were for 6 cuts of its faces together."]}}